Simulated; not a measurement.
{"formula": "ScAu2Al4", "space_group": "Pnma", "property": "electric field gradients and quadrupole couplings", "method": {"name": "r²SCAN", "program": "dft", "known_error": "These runs use's own PAW data, which differ from the ground state's."}, "notes": ["The gradients are for atoms at rest. Vzz is the tensor's principal value of largest size. A coupling is the size of eQVzz/h, for the isotope's tabulated quadrupole moment Q (Stone, IAEA, INDC(NDS)-0833, 2021). A site's number counts its element's sites in the structure's order.", "Spin–orbit coupling is left out, which can move the gradients at and beside Au. In our tests it moved some heavy elements' by next to nothing, and Bi's in Bi₂Se₃ by over half."], "caution": "Some of these results are doubtful; see the notes after them.", "values": {"sites": {"Sc": {"Vzz_1e21_V_per_m2": 2.56, "asymmetry": 0.14, "isotope": "45Sc", "quadrupole_coupling_size_MHz": 13.6, "highest_NQR_line_MHz": 2.91}, "Au1": {"Vzz_1e21_V_per_m2": 8.51, "asymmetry": 0.14, "Vzz_axis": "at 60° to its shortest bond (to Al)", "isotope": "197Au", "quadrupole_coupling_size_MHz": 113, "highest_NQR_line_MHz": 56.5}, "Au2": {"Vzz_1e21_V_per_m2": 5.97, "asymmetry": 0.06, "Vzz_axis": "at 32° to its shortest bond (to Al)", "isotope": "197Au", "quadrupole_coupling_size_MHz": 79.0, "highest_NQR_line_MHz": 39.5}, "Al1": {"Vzz_1e21_V_per_m2": -1.27, "asymmetry": 0.21, "isotope": "27Al", "quadrupole_coupling_size_MHz": 4.49, "highest_NQR_line_MHz": 1.34}, "Al2": {"Vzz_1e21_V_per_m2": 1.71, "asymmetry": 0.22, "isotope": "27Al", "quadrupole_coupling_size_MHz": 6.07, "highest_NQR_line_MHz": 1.8}, "Al3": {"Vzz_1e21_V_per_m2": -0.87, "asymmetry": 0.51, "isotope": "27Al", "quadrupole_coupling_size_MHz": 3.1, "highest_NQR_line_MHz": 0.889}, "Al4": {"Vzz_1e21_V_per_m2": 1.88, "asymmetry": 0.21, "isotope": "27Al", "quadrupole_coupling_size_MHz": 6.66, "highest_NQR_line_MHz": 1.98}}}, "structure": {"cell": {"a": 16.788, "b": 4.201, "c": 6.948}, "sites": [["Sc", "4c", 0.142, 0.25, 0.023], ["Au", "4c", 0.2169, 0.25, 0.551], ["Au", "4c", 0.4632, 0.25, 0.7493], ["Al", "4c", 0.0648, 0.25, 0.4702], ["Al", "4c", 0.3087, 0.25, 0.2511], ["Al", "4c", 0.3151, 0.25, 0.8403], ["Al", "4c", 0.4647, 0.25, 0.3747]], "relaxed_in": "r²SCAN", "starting_structure": "a calculated one from the Alexandria database"}, "ground_state": {"method": "r²SCAN", "program": "dft", "energy_above_hull_meV_per_atom": 22, "magnetic_order": "none"}, "notes_on_the_results": {"notes": ["At Au1, a coarser mesh of k-points changes the gradient by 12%.", "At Au2, a coarser mesh of k-points changes the gradient by 12%.", "By Löwdin's projections in the DFT code, Au1's d orbitals hold 9.50 electrons, and dxy + dx²−y² − (dxz + dyz)/2 − dz² is 0.00, with z along the axis of Vzz; Au2's d orbitals hold 9.50 electrons, and dxy + dx²−y² − (dxz + dyz)/2 − dz² is 0.00, with z along the axis of Vzz. These counts move charge from anions to cations, so they compare only between sites with like neighbours, and to about 0.03 electron. A positive imbalance makes Vzz more positive, but uneven p orbitals, which aren't counted, often outweigh it.", "The gradient at Au1 and Au2 is less sure than the known error says. Those of linear gold(I) were 11 to 38% too small, and those of square-planar gold(III) up to 1.9 mm/s off, most of all where the measured one is near zero.", "At Sc, Al1, Al2, Al3 and Al4, a coarser mesh of k-points may change the gradient by up to a quarter, or by 0.04 × 10²¹ V/m² where it is small."]}, "run_times": {"this_property": ["r²SCAN single point with electric field gradients (28 atoms, 192 k-points): 2.9 min on 4 vCPUs (Intel Xeon).", "r²SCAN single point with electric field gradients on a coarser k-mesh as a check (28 atoms, 112 k-points): 65 s on 4 vCPUs (Intel Xeon).", "r²SCAN single point (28 atoms, 180 k-points): 38 s on 16 vCPUs (Intel Xeon).", "Together these used 26 vCPU-minutes."]}}